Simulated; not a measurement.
{"formula": "LuPdGe", "space_group": "Imm2", "property": "plasma frequency and Fermi velocity", "method": {"name": "r²SCAN", "program": "The DFT code and BoltzTraP2 26.3.1", "known_error": "In our tests on 28 metals, its plasma frequencies missed the measured ones by 13% in the median and were mostly too high, most of all in the magnets Fe and FeSn, at 1.7 and 2.6 times the measured."}, "notes": ["BoltzTraP2 interpolated the bands from 2002 irreducible k-points. The sums over the Fermi surface are at 300 K, without spin–orbit coupling. The plasma frequency is Drude's, unscreened. All electrons are taken to have one mean free path λ, which isn't calculated. Correlations that make electrons heavier are left out."], "values": {"plasma_frequency_eV": 3.14, "rms_fermi_velocity_1e5_m_per_s": 4.52, "resistivity_times_mean_free_path_1e-16_ohm_m2": 25.9, "lowest_plasma_frequency_eV": 2.19, "highest_plasma_frequency_eV": 4.08, "resistivity_times_mean_free_path_along_best_axis_1e-16_ohm_m2": 14.4, "resistivity_times_mean_free_path_along_worst_axis_1e-16_ohm_m2": 47.4}, "structure": {"cell": {"a": 4.321, "b": 20.444, "c": 7.536}, "sites": [["Lu", "2a", 0, 0, 0], ["Lu", "2b", 0, 0.5, 0.0833], ["Lu", "4d", 0, 0.1664, 0.0757], ["Lu", "4d", 0, 0.3325, 0.9979], ["Pd", "4d", 0, 0.1052, 0.707], ["Pd", "4d", 0, 0.2689, 0.3641], ["Pd", "4d", 0, 0.4277, 0.7119], ["Ge", "4d", 0, 0.0655, 0.3822], ["Ge", "4d", 0, 0.2378, 0.6924], ["Ge", "4d", 0, 0.4074, 0.3798]], "relaxed_in": "r²SCAN", "starting_structure": "a calculated one from the Materials Project"}, "ground_state": {"method": "r²SCAN", "program": "dft", "energy_above_hull_meV_per_atom": 0, "magnetic_order": "none"}, "notes_on_the_results": {"notes": ["The plasma frequency is 4.08 eV along a, 2.84 along c and 2.19 along b, with a root mean square of 3.14. On their own k-mesh, these sums have 0.34 states per eV and atom at the Fermi level.", "The resistivity times λ is 14.4 × 10⁻¹⁶ Ω m² along a, 39.7 along c and 47.4 along b, with a harmonic mean of 25.9."]}, "run_times": {"this_property": ["r²SCAN single point with band energies, 14 runs (18 atoms, 200 k-points): from 33 s (bands at 48 k-points) to 2.4 min (bands at 400 k-points) on 16 vCPUs (AMD EPYC), summing to 24 min.", "BoltzTraP2, band interpolation and Boltzmann transport, 5 runs (18 atoms, 8 bands): from 4 s (48 irreducible k-points) to 24 s (2,002 irreducible k-points) on 4 vCPUs (Intel Xeon), summing to 43 s.", "Together these used 6.5 vCPU-hours."]}}